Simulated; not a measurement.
{"fragment": "Ti(CH3)Cl3", "formula": "TiCH3Cl3", "covered_by": "CH3CH(CH2)CH3*, 5 in the cell, or 3.7 a nm²", "abbreviations": {"CH3CH(CH2)CH3": "isobutyl, C4H9"}, "face": "γ-TiAl(110)", "about": "Part of a network of reactions for the thermal atomic layer deposition of TiAl on itself. The slab was cut from the crystal at rev-vdW-DF2's lattice (a = 2.808, c = 4.064 Å), and is 8.4 Å thick, with its lowest 57% of atoms held and Al outermost. Its indices are those of the usual four-atom cell, whose a is √2 times that one. In rev-vdW-DF2 it had the lowest surface energy, by only 1 to 3%, of 8 endings of 5 low-index faces that aren't polar, each in its smallest cell, at chemical potentials midway between those of the film's equilibria with its two neighbouring solids. In rev-vdW-DF2's tests of this slab with Cl, CO and an adatom, a finer k-mesh than the energies' moved an energy of adsorption by up to 0.02 eV (1.3%), a wider cell (where the site was the same) by 0.02 eV (1.4%), and more held layers by 0.09 eV (6.0%), where the percentages are of those energies' mean size. The film is taken to be this form of the crystal, though it may grow in another, or be amorphous. The clean slab has no moment in rev-vdW-DF2, but r²SCAN+rVV10 has a magnetic state that is 5 meV an atom lower, which isn't used.", "method": "Plane-wave PAW DFT in our DFT code. rev-vdW-DF2 made the structures and vibrations, from starts that learned potentials proposed, and r²SCAN+rVV10, optB88-vdW and RPBE are single points on those structures. optB88-vdW is close kin to rev-vdW-DF2, so their agreement shows little. RPBE has no dispersion, so it binds large fragments too weakly, to the slab and to each other. A star marks what is adsorbed. Energies are electronic, with no zero-point energy unless they say so. PET-MAD ran with D3 dispersion. The slab is Al48Ti36, with its lowest 48 atoms held, in a cell of 1.37 nm² by 30 Å, with a dipole correction. Its k-mesh is 2×2 shifted for structures and 3×3 for energies, which are extrapolated from a Gaussian smearing of 0.2 eV. Each energy had a search for lower electronic states. rev-vdW-DF2's also tested for a magnet, and the other methods have spin only where it found one. In a bond or a structure the slab's atoms are marked (s) and the layer's (l), and z is from the slab's highest atom under the layer alone. Atoms count as bonded within 1.22 times the sum of their covalent radii plus 0.1 Å, and hollows of different stacking aren't told apart. Wavenumbers are with the slab held still, so by the reduced mass the stretch of a bond to one of its atoms is too low, by up to about half where that atom is much the lighter. The layer is held still too, so the stretch of a heavy atom's bond to one of its light atoms can be several times too low. The layer's copies are spectators, and whatever the equation names is added to them. Every structure has that same count, which stay whole on the slab but are arranged anew, and its energy is taken against the layer alone, as its own search arranged it, which needn't be the lowest way. What is added can squeeze the spectators into the rest of a small cell, which can cost more than on a wide face at this coverage. Only a metal atom that is added, bare or in a complex, may bond to spectators, and not if one of its ligands is their like. Any other bond to one counts as another species, and so as another step. Whether such a layer would form, or last at a process's temperature, isn't tested here.", "the_layer_alone_in_rev-vdW-DF2": {"copies_by_their_bonds": {"C to 1 Al": 4, "C to 1 Al; C to 1 Al and 2 Ti; H to 1 Ti (×2)": 1}, "it_rebuilds_the_face": "It moves atoms of the slab by up to about 1.4 Å."}, "known_errors": ["Against 9 binding energies of H, O and small molecules on Ru, Rh and Ir, derived from measurements, the mean absolute error was 0.33 eV (29% of the mean size) in rev-vdW-DF2, 0.49 (43%) in r²SCAN+rVV10, 0.33 (29%) in optB88-vdW and 0.29 (25%) in RPBE. In rev-vdW-DF2, all of them were too strong. RPBE's error is mostly that of NH₃ and two alkanes, which it binds too weakly or not at all. In rev-vdW-DF2, 7 differences between them of over 0.2 eV (0.61 on average) were 25% off, and 100% had the right sign. So rev-vdW-DF2 missed our pass mark (0.2 eV and 25%, with differences under 50% off and 85% right in sign). Trends between faces are barely tested. No measured case had a halogen, a precursor or a large ligand, or was on Mo or a compound.", "In all 26 whole reactions that were checked against tabulated enthalpies (of metal halides, carbonyls and RuO₄), all four methods put the way from the gaseous precursor to the film too far uphill, by a mean 1.6 to 1.9 eV a molecule (47% to 57% of the mean size). Their spread doesn't show this error, and how it's shared among the steps is unknown.", "That check is of clean faces. Among spectators only two values were checked, water's binding among O on Ru and CO's barrier to burning among O on Rh (with 0.44 of a layer, against the measured 0.5), and the mean absolute error was 0.18 eV (20% of the mean size) in rev-vdW-DF2, 0.33 (37%) in r²SCAN+rVV10, 0.18 (21%) in optB88-vdW and 0.27 (30%) in RPBE. These are too few for a pass.", "A lower arrangement may exist. A fragment that is no step's reactant has seldom had such a start.", "Of 161 random states and tops on covered faces, a search twice as long from another seed found one lower by over 0.1 eV for 29 (18%), by 1.12 eV at most, and only a higher one for 25. It found one for 1 of the 2 that had none.", "In 14 random cases with no spin in the narrower cells, VASP's r²SCAN+rVV10 gave the saddles' heights over their two ends within 0.008 eV of this program's on average (1.0% of their mean size), and 0.04 eV at worst."], "search": "The learned potential PET-MAD relaxed 112 starts, and then 64 changes to the lowest. The starts brought the free molecule down onto the layer or into a hole in it, or took its poses from the clean face, so a lower form may lie behind a barrier. Some were set aside, as it broke up (4 starts); one of the slab's atoms left its site (1 start). Another learned potential relaxed the lowest again. DFT relaxed 6 of the proposed structures.", "reaction": "Ti(CH3)Cl3(g) → Ti(CH3)Cl3*", "its_energy_eV": {"covered": {"rev-vdW-DF2": -0.42, "r²SCAN+rVV10": -0.58, "optB88-vdW": -0.58, "RPBE": 2.03, "range": "2.61 eV, 289% of their mean size (0.16 eV without RPBE)", "signs": "differ, but only by RPBE's"}, "clean": {"rev-vdW-DF2": -2.36, "r²SCAN+rVV10": -2.51, "optB88-vdW": -2.39, "RPBE": -1.13}}, "rise_from_the_clean_face_eV": {"rev-vdW-DF2": 1.94, "r²SCAN+rVV10": 1.92, "optB88-vdW": 1.81, "RPBE": 3.16, "range": "1.35 eV, 61% of their mean size (0.13 eV without RPBE)", "signs": "agree"}, "in_rev-vdW-DF2": {"bonded": "Ti to 4 Al and 1 Ti; C to 1 Al; Cl to 1 Al (×3)", "bonded_on_the_clean_face": "Ti to 4 Al and 1 Ti; C to 1 Al; Cl to 1 Al (×3)", "bonds_to_the_slab_Å": {"Ti1–Ti(s)": [2.7], "Ti1–Al(s)": [2.78, 2.89, 2.92, 2.96], "C2–Al(s)": [2.21], "Cl6–Al(s)": [2.33], "Cl7–Al(s)": [2.33], "Cl8–Al(s)": [2.42]}, "own_bonds_Å": {"Ti1–C2": 2.2, "C2–H3": 1.12, "C2–H4": 1.1, "C2–H5": 1.1, "Ti1–Cl6": 2.43, "Ti1–Cl7": 2.44, "Ti1–Cl8": 2.39}, "bader_charge_e": -1.64, "bader_charges_e": {"Ti1": 1.23, "C2": -0.7, "H3": 0.0, "H4": 0.04, "H5": 0.02, "Cl6": -0.75, "Cl7": -0.75, "Cl8": -0.74}, "work_function_eV": {"the_layer_alone": 4.2, "with_it": 4.6}, "to_the_nearest_spectators_Å": ["H4–H(l) 1.83", "H4–H(l) 2.04", "Cl7–H(l) 2.56"], "structure_Å": "Ti1 0.00 0.00 0.71; C2 1.16 -1.72 1.43; H3 0.87 -1.16 2.35; H4 2.21 -1.96 1.64; H5 0.59 -2.66 1.42; Cl6 -1.85 -1.26 1.65; Cl7 1.94 1.18 1.62; Cl8 -1.22 1.90 1.49; Ti(s) -0.07 -0.06 -1.98; Al(s) 1.95 -1.47 -0.62; Al(s) -2.19 -1.45 -0.65; Al(s) 2.16 1.29 -0.70; Al(s) -2.18 1.36 -0.67; H(l) 3.08 -3.57 1.60; H(l) 3.91 -0.84 1.69; H(l) 0.97 3.55 1.71"}, "run_times": ["a search for a fragment's layers with the learned potential PET-MAD (214 atoms): 9,742 s on 16 vCPUs (AMD EPYC).", "anneals by molecular dynamics, and relaxations with a learned potential, and not DFT (149 atoms): 112 s on one shared H100.", "relaxations with a learned potential, and not DFT, 2 runs (149 to 157 atoms): 2 s each on one shared H100.", "rev-vdW-DF2 relaxation of a slab in our DFT code, 11 runs (149 to 157 atoms): 133 to 1,677 s each on 16 vCPUs (AMD EPYC, Intel Xeon).", "rev-vdW-DF2 single point on a slab in our DFT code, with a search for lower electronic states, 7 runs (149 to 157 atoms): 36 to 1,130 s each on 16 vCPUs (AMD EPYC, Intel Xeon).", "a search for a fragment's poses with the learned potential PET-MAD (92 atoms): 930 s on 16 vCPUs (AMD EPYC).", "a search for a fragment's poses among spectators with the learned potential PET-MAD (157 atoms): 4,850 s on 16 vCPUs (AMD EPYC).", "r²SCAN+rVV10 single point on a slab in our DFT code, with a search for lower electronic states, 4 runs (149 to 157 atoms): 194 to 729 s each on 16 vCPUs (AMD EPYC, Intel Xeon).", "optB88-vdW single point on a slab in our DFT code, with a search for lower electronic states, 3 runs (149 to 157 atoms): 115 to 173 s each on 16 vCPUs (Intel Xeon).", "RPBE single point on a slab in our DFT code, with a search for lower electronic states, 3 runs (149 to 157 atoms): 60 to 93 s each on 16 vCPUs (AMD EPYC).", "rev-vdW-DF2 force constants of an adsorbate by finite differences in our DFT code, 2 runs (157 atoms): 548 to 1,059 s each on 16 vCPUs (AMD EPYC, Intel Xeon).", "rev-vdW-DF2 relaxation with a molecule's height held in our DFT code, with the learned potential PET-MAD choosing the steps, 2 runs (157 atoms): 442 to 943 s each on 16 vCPUs (AMD EPYC).", "rev-vdW-DF2 single point on a slab in our DFT code, with a search for lower electronic states (157 atoms): 329 s on 32 vCPUs (AMD EPYC).", "optB88-vdW single point on a slab in our DFT code, with a search for lower electronic states (157 atoms): 329 s on 32 vCPUs (AMD EPYC).", "RPBE single point on a slab in our DFT code, with a search for lower electronic states (157 atoms): 2,785 s on 32 vCPUs (Intel Xeon)."]}